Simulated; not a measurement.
{"formula": "PdPtAu2", "space_group": "R3m", "property": "band gap", "method": {"name": "HSE06, without phonons or spin–orbit coupling", "program": "dft", "known_error": "In our tests HSE06 closed several narrow gaps, of up to 0.3 eV, and an optical one of 0.75 eV. A zero can also be false where the real crystal has a lower symmetry."}, "values": {"band_gap_eV": 0.0, "band_gap_with_spin_orbit_eV": null}, "structure": {"cell": {"a": 2.822, "c": 28.309}, "sites": [["Pd", "3a", 0, 0, 0], ["Pt", "3a", 0, 0, 0.1672], ["Au", "3a", 0, 0, 0.4156], ["Au", "3a", 0, 0, 0.585]], "relaxed_in": "r²SCAN", "starting_structure": "a calculated one from the Alexandria database"}, "ground_state": {"method": "r²SCAN", "program": "dft", "energy_above_hull_meV_per_atom": 66, "band_gap_eV": 0.0, "band_gap_with_spin_orbit_eV": 0.0, "magnetic_order": "none"}, "notes_on_the_results": {"notes": ["HSE06 with spin–orbit coupling wasn't run, since so plain a metal would have no gap with it either."]}, "run_times": {"this_property": ["HSE06 single point with band energies (4 atoms, 256 k-points, bands at 7 k-points): 22 s on 16 vCPUs (AMD EPYC)."]}}